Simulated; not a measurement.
{"series": "Core levels of compounds of Pt, as free molecules", "what_changes": "the ligands", "about": "These values are gathered from the members' own records, and the series may have further members that aren't given here. A pair of members is compared in the methods that have both. The methods disagree on it if two put it in opposite orders, each by more than any stated margin, and it's otherwise too close to tell if one is within that margin. Signs are counted likewise. A percentage is null where the mean size is within the margin. Agreement between methods doesn't show that they're right.", "quantities": [{"quantity": "Pt 4f7/2 binding energy from the vacuum level, in eV", "methods_and_checks": ["Plane-wave PAW DFT in VASP 6.6.1, as the difference of total energies with and without a core hole, corrected on a surface for the hole's periodic images. Each functional takes the same structure, which r²SCAN+rVV10 in our DFT code relaxed, mostly from a learned potential's proposal. Each element's binding energies are tied to one measured line, so the functionals' agreement on their size shows little, and it's their changes between members that test them. The runs have a frozen core, and on our test molecules r²SCAN's 2p shifts of Al, Si, P and S were on average 6 to 7% larger than all-electron PySCF's, by up to 0.6 eV, and some metals' were off by as large a share or more. A small shift whose initial- and final-state parts nearly cancel can be off by a larger one. A member with unlike atoms of an element gives the sort that its note names. Unless the quantity names an element, that atom can be of another element from one member to the next, as the one that binds comes first. Outside metals each face has its own zero, its vacuum level, so a change of binding energy between faces includes that of their potentials, and spectra wouldn't show it as it stands. Members can differ in their site and coverage, and their own records have the known errors."], "members": [{"member": "Pt(PF3)4", "note": "4f7/2 of Pt bonded to 4 P; its sort is unchecked against measurements", "r²SCAN": 80.66, "HSE06": 80.48, "RPBE": 80.21, "PBEsol": 80.27}, {"member": "Pt(MeCp)Me3", "note": "4f7/2 of Pt bonded to 8 C; its sort is unchecked against measurements", "r²SCAN": 79.0, "HSE06": 79.0, "RPBE": 78.72, "PBEsol": 78.7}, {"member": "PtMe2(cod)", "note": "4f7/2 of Pt bonded to 6 C; its sort is unchecked against measurements", "r²SCAN": 78.23, "HSE06": 78.09, "RPBE": 77.99, "PBEsol": 78.0}, {"member": "Pt(acac)2", "note": "4f7/2 of Pt bonded to 4 O; its sort is unchecked against measurements", "r²SCAN": 78.32, "HSE06": 78.45, "RPBE": 78.0, "PBEsol": 78.05}], "agreement": {"margin": 0.1, "all methods": {"on_each_member's_sign": {"agree": 4, "disagree": 0}, "on_each_pair's_order": {"agree": 5, "disagree": 0, "too_close_to_tell": 1}}, "HSE06 against r²SCAN": {"on_each_member's_sign": {"agree": 4, "disagree": 0}, "on_each_pair's_order": {"agree": 5, "disagree": 0, "too_close_to_tell": 1}, "mean_difference": -0.0475, "mean_absolute_difference_as_percent_of_the_mean_size": 0.1, "mean_absolute_difference_in_changes_between_members_as_percent_of_their_mean_size": 13.4}, "RPBE against r²SCAN": {"on_each_member's_sign": {"agree": 4, "disagree": 0}, "on_each_pair's_order": {"agree": 5, "disagree": 0, "too_close_to_tell": 1}, "mean_difference": -0.323, "mean_absolute_difference_as_percent_of_the_mean_size": 0.4, "mean_absolute_difference_in_changes_between_members_as_percent_of_their_mean_size": 8.4}, "PBEsol against r²SCAN": {"on_each_member's_sign": {"agree": 4, "disagree": 0}, "on_each_pair's_order": {"agree": 5, "disagree": 0, "too_close_to_tell": 1}, "mean_difference": -0.297, "mean_absolute_difference_as_percent_of_the_mean_size": 0.4, "mean_absolute_difference_in_changes_between_members_as_percent_of_their_mean_size": 6.4}}}, {"quantity": "C 1s binding energy from the vacuum level, in eV", "methods_and_checks": ["Plane-wave PAW DFT in VASP 6.6.1, as the difference of total energies with and without a core hole, corrected on a surface for the hole's periodic images. Each functional takes the same structure, which r²SCAN+rVV10 in our DFT code relaxed, mostly from a learned potential's proposal. Each element's binding energies are tied to one measured line, so the functionals' agreement on their size shows little, and it's their changes between members that test them. The runs have a frozen core, and on our test molecules r²SCAN's 2p shifts of Al, Si, P and S were on average 6 to 7% larger than all-electron PySCF's, by up to 0.6 eV, and some metals' were off by as large a share or more. A small shift whose initial- and final-state parts nearly cancel can be off by a larger one. A member with unlike atoms of an element gives the sort that its note names. Unless the quantity names an element, that atom can be of another element from one member to the next, as the one that binds comes first. Outside metals each face has its own zero, its vacuum level, so a change of binding energy between faces includes that of their potentials, and spectra wouldn't show it as it stands. Members can differ in their site and coverage, and their own records have the known errors."], "members": [{"member": "Pt(MeCp)Me3", "note": "1s of C bonded to H, 2 C and Pt; only 2 of the 4 such atoms; its sort is unchecked against measurements", "r²SCAN": 289.97, "HSE06": 290.06, "RPBE": 289.91, "PBEsol": 290.1}, {"member": "PtMe2(cod)", "note": "1s of C bonded to 3 H and Pt; its sort is unchecked against measurements", "r²SCAN": 288.77, "HSE06": 288.74, "RPBE": 288.78, "PBEsol": 288.92}, {"member": "Pt(acac)2", "note": "1s of C bonded to 3 H and C; its sort is unchecked against measurements", "r²SCAN": 290.6, "HSE06": 290.65, "RPBE": 290.51, "PBEsol": 290.6}], "agreement": {"margin": 0.1, "all methods": {"on_each_member's_sign": {"agree": 3, "disagree": 0}, "on_each_pair's_order": {"agree": 3, "disagree": 0}}, "HSE06 against r²SCAN": {"on_each_member's_sign": {"agree": 3, "disagree": 0}, "on_each_pair's_order": {"agree": 3, "disagree": 0}, "mean_difference": 0.0367, "mean_absolute_difference_as_percent_of_the_mean_size": 0.0, "mean_absolute_difference_in_changes_between_members_as_percent_of_their_mean_size": 6.6}, "RPBE against r²SCAN": {"on_each_member's_sign": {"agree": 3, "disagree": 0}, "on_each_pair's_order": {"agree": 3, "disagree": 0}, "mean_difference": -0.0467, "mean_absolute_difference_as_percent_of_the_mean_size": 0.0, "mean_absolute_difference_in_changes_between_members_as_percent_of_their_mean_size": 5.5}, "PBEsol against r²SCAN": {"on_each_member's_sign": {"agree": 3, "disagree": 0}, "on_each_pair's_order": {"agree": 3, "disagree": 0}, "mean_difference": 0.0933, "mean_absolute_difference_as_percent_of_the_mean_size": 0.0, "mean_absolute_difference_in_changes_between_members_as_percent_of_their_mean_size": 8.2}}}]}